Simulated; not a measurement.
{"step": "Cu(hfac)(cod)* + O* → Cu(cod)* + CF3C(O)2CHC(CF3)O*", "abbreviations": {"cod": "1,5-cyclooctadiene, C8H12", "hfac": "hexafluoroacetylacetonate, C5HO2F6"}, "face": "Cu(111)", "about": "Part of a network of reactions for the thermal atomic layer deposition of Cu on itself. The slab was cut from the crystal at rev-vdW-DF2's lattice (a = 3.608 Å), and is 6.2 Å thick, with its lowest 50% of atoms held. In rev-vdW-DF2's tests of this slab with Cl, CO and an adatom, a finer k-mesh than the energies' moved an energy of adsorption by up to 0.02 eV (1.4%), a wider cell (where the site was the same) by 0.03 eV (2.2%), and more held layers by 0.04 eV (3.0%), where the percentages are of those energies' mean size.", "method": "Plane-wave PAW DFT in our DFT code. rev-vdW-DF2 made the structures and vibrations, from starts that learned potentials proposed, and r²SCAN+rVV10, optB88-vdW and RPBE are single points on those structures. optB88-vdW is close kin to rev-vdW-DF2, so their agreement shows little, and RPBE has no dispersion, so it binds large fragments too weakly. A star marks what is adsorbed. Each fragment is alone in its cell on a clean face, where a film that grows is crowded and rough. Energies are electronic, with no zero-point energy unless they say so. The slab is Cu100, with its lowest 50 atoms held, in a cell of 1.41 nm² by 25 Å, with a dipole correction. Its k-mesh is 2×2 shifted for structures and 3×3 shifted for energies, which are extrapolated from a Gaussian smearing of 0.2 eV. Each energy had a search for lower electronic states. rev-vdW-DF2's also tested for a magnet, and the other methods have spin only where it found one. Wavenumbers are with the slab held still, so by the reduced mass the stretch of a bond to one of its atoms is too low, by up to about half where that atom is much the lighter. Reactants and products are each at their lowest found, and apart, from runs that aren't among those timed here. For a metal complex that any cycle doses, a whole silane, H2, O2, O3 and N2O, that is only among the forms in which it lands from the gas. Atoms count as bonded within 1.22 times the sum of their covalent radii plus 0.1 Å, and hollows of different stacking aren't told apart.", "search": "The learned potential PET-MAD began 64 scans, and refined the lowest. Another learned potential climbed from 32 copies of the lowest tops. DFT tried 1 of the lowest paths, and a lower one may exist. Moves between sites and conformers are taken to be faster than the step. One calculator jumped between all these structures, which is the likely cause of any warning on its trajectory's energy.", "known_errors": ["Against 15 barriers of small molecules on Ru, Rh, Ir and NiAl, derived from measurements (three are those of functionals that match molecular beams, one of them RPBE), the mean absolute error was 0.41 eV (46% of the mean size) in rev-vdW-DF2, 0.50 (55%) in r²SCAN+rVV10, 0.35 (39%) in optB88-vdW and 0.16 (18%) in RPBE. On average rev-vdW-DF2 put the 7 from the gas 0.56 eV (77%) too low, the 5 splittings on the surface 0.29 eV (31%) too low and the 3 recombinations 0.28 eV (22%) too high. In rev-vdW-DF2, 29 differences between them of over 0.2 eV (0.87 on average) were 58% off, and 86% had the right sign. So rev-vdW-DF2 missed our pass mark (0.2 eV and 25%, with differences under 50% off and 85% right in sign). RPBE met it. Trends between faces are barely tested. No measured case had a halogen, a precursor or a large ligand, or was on Mo or a silicide.", "In all 26 whole reactions that were checked against tabulated enthalpies (of metal halides, carbonyls and RuO₄), all four methods put the way from the gaseous precursor to the film too far uphill, by a mean 1.6 to 1.9 eV a molecule (47% to 57% of the mean size). Their spread doesn't show this error, and how it's shared among the steps is unknown.", "A random 162 steps were searched again on PET-MAD alone, about three times as hard and from another seed. In rev-vdW-DF2 its top was over 0.1 eV lower (about 14% of a typical barrier) in 24, and that much higher in 11. Only 10 of the lower ones were converged saddles that lead to the products, and those were at most 0.5 eV lower.", "As a test of the program alone, VASP made r²SCAN+rVV10 single points on the same structures for 1099 steps of smaller fragments without spin. Its barriers differed from our DFT code's by a mean 0.004 eV (0.6% of their mean size), and by at most 0.03."], "outcome": "The top is a saddle that was converged on DFT's forces, with a negative curvature along its mode. DFT relaxations from its two sides gave the structures before and after it. Those could stop at 0.05 eV/Å, so either may be a shelf and no true minimum. It's the highest point of a path of several stages, not all of which DFT followed.", "top_above_the_reactants_eV": {"rev-vdW-DF2": -0.08, "r²SCAN+rVV10": -0.27, "optB88-vdW": -0.09, "RPBE": 0.67, "range": "0.94 eV, 339% of their mean size (0.19 eV without RPBE)"}, "reaction_energy_eV": {"rev-vdW-DF2": -0.22, "r²SCAN+rVV10": -0.55, "optB88-vdW": -0.08, "RPBE": 0.34, "range": "0.89 eV, 299% of their mean size (0.47 eV without RPBE)", "signs": "differ, but only by RPBE's"}, "rates": {"about": "By transition-state theory, at kT/h over the highest in free energy of the top and the two sides, with no tunnelling, diffusion or count of equivalent paths. Where two fragments meet, a constant is per site, and is to be multiplied by both coverages. The adsorbate's atoms vibrate harmonically on a rigid slab, with imaginary modes and those under 50 cm⁻¹ raised to that, which understates the entropy of what is loosely bound.", "°C": [200, 300, 400], "forward": {"rev-vdW-DF2_zero_point_change_to_the_top_eV": -0.06, "rev-vdW-DF2_prefactor_over_the_top_at_300_°C_per_s": "1.1e+12", "log10_rate_constant_per_s": {"rev-vdW-DF2": [13.0, 13.1, 13.1], "r²SCAN+rVV10": [13.0, 13.1, 13.1], "optB88-vdW": [13.0, 13.0, 13.0], "RPBE": [5.6, 6.8, 7.6], "range": [7.4, 6.3, 5.5], "range_without_RPBE": [0.0, 0.1, 0.1]}}, "backward": {"rev-vdW-DF2_zero_point_change_to_the_top_eV": -0.06, "rev-vdW-DF2_prefactor_over_the_top_at_300_°C_per_s": "7.6e+12", "log10_rate_constant_per_s": {"rev-vdW-DF2": [11.4, 11.9, 12.3], "r²SCAN+rVV10": [7.8, 9.0, 9.8], "optB88-vdW": [12.8, 13.1, 13.1], "RPBE": [9.9, 10.5, 10.9], "range": [5.0, 4.1, 3.3], "range_without_RPBE": [5.0, 4.1, 3.3]}}}, "in_rev-vdW-DF2": {"apart": {"Cu(hfac)(cod)*": "Cu to 1 Cu", "O*": "O to 3 Cu", "Cu(cod)*": "Cu to 3 Cu", "CF3C(O)2CHC(CF3)O*": "O to 3 Cu; O to 2 Cu (×2)"}, "along_the_path": {"before": {"eV_against_the_top_on_the_structures_mesh": -0.18, "parting_Cu1–O22_Å": 2.04, "forming_C23–O36_Å": 2.63, "bonded": "Cu to 3 Cu; O to 1 Cu; O to 3 Cu"}, "top": {"eV_against_the_top_on_the_structures_mesh": 0.0, "parting_Cu1–O22_Å": 2.04, "forming_C23–O36_Å": 1.87, "bonded": "Cu to 3 Cu; O to 1 Cu; O to 3 Cu"}, "after": {"eV_against_the_top_on_the_structures_mesh": -0.24, "parting_Cu1–O22_Å": 1.99, "forming_C23–O36_Å": 1.43, "bonded": "Cu to 3 Cu; O to 1 Cu (×2); O to 2 Cu"}}, "at_the_top": {"bonds_to_the_slab_Å": {"Cu1–Cu(s)": [2.48, 2.49, 2.65], "O27–Cu(s)": [2.02], "O36–Cu(s)": [1.94, 1.95, 2.0]}, "own_bonds_Å": {"C2–C4": 1.34, "C4–C6": 1.5, "C6–C9": 1.53, "Cu1–C12": 2.13, "C9–C12": 1.5, "Cu1–C14": 2.1, "C12–C14": 1.39, "C14–C16": 1.52, "C2–C19": 1.5, "C16–C19": 1.54, "Cu1–O22": 2.04, "O22–C23": 1.3, "C23–C24": 1.45, "C24–C26": 1.37, "C26–O27": 1.3, "C26–C28": 1.53, "C28–F29": 1.36, "C28–F30": 1.35, "C28–F31": 1.36, "C23–C32": 1.55, "C32–F33": 1.35, "C32–F34": 1.37, "C32–F35": 1.35}, "bader_charge_e": -1.34, "bader_charges_e": {"Cu1": 0.51, "C2": -0.05, "C4": -0.05, "C6": 0.06, "C9": 0.04, "C12": -0.1, "C14": -0.1, "C16": 0.06, "C19": 0.04, "O22": -1.15, "C23": 0.9, "C24": -0.03, "C26": 0.71, "O27": -1.14, "C28": 1.71, "F29": -0.62, "F30": -0.63, "F31": -0.65, "C32": 1.74, "F33": -0.65, "F34": -0.62, "F35": -0.63, "O36": -0.94}, "work_function_eV": {"clean": 5.04, "with_it": 4.73}, "d_band_centre_of_the_bonded_atoms_when_clean_eV": -2.45, "largest_move_of_a_slab_atom_Å": 0.15, "wavenumbers_cm-1": "262i 24 30 38 38 46 49 57 65 70 72 84 91 104 111 131 153 160 178 190 218 222 244 247 258 279 289 299 299 313 324 348 363 382 406 428 461 467 494 510 525 547 569 627 630 655 669 700 701 710 719 773 780 792 806 826 869 889 891 954 965 985 990 1001 1011 1045 1050 1053 1094 1097 1100 1131 1144 1176 1192 1199 1226 1243 1247 1256 1298 1311 1323 1334 1354 1374 1380 1384 1404 1408 1428 1461 1527 1557 1642 2777 2904 2905 2929 2932 2949 2962 2964 2988 2993 3002 3029 3126", "structure_Å": "Cu1 0.00 0.00 2.07; C2 0.36 -3.24 3.20; H3 1.02 -3.86 2.57; C4 -0.96 -3.50 3.09; H5 -1.23 -4.30 2.39; C6 -2.11 -2.87 3.82; H7 -1.90 -2.79 4.89; H8 -2.98 -3.54 3.73; C9 -2.55 -1.49 3.29; H10 -3.48 -1.21 3.82; H11 -2.88 -1.60 2.23; C12 -1.63 -0.32 3.40; H13 -2.11 0.63 3.12; C14 -0.44 -0.19 4.11; H15 -0.14 0.84 4.33; C16 0.33 -1.24 4.89; H17 -0.34 -1.74 5.60; H18 1.08 -0.70 5.49; C19 1.11 -2.29 4.07; H20 1.85 -1.77 3.44; H21 1.71 -2.88 4.78; O22 2.02 0.30 2.17; C23 2.72 1.27 2.68; C24 2.16 2.50 3.21; H25 2.79 3.08 3.88; C26 0.90 2.97 2.95; O27 0.00 2.46 2.15; C28 0.40 4.19 3.72; F29 -0.61 3.83 4.56; F30 1.35 4.80 4.47; F31 -0.11 5.14 2.88; C32 3.93 0.76 3.50; F33 4.57 -0.26 2.90; F34 3.47 0.28 4.70; F35 4.84 1.72 3.78; O36 3.74 1.86 1.22; Cu(s) 0.01 -1.74 0.06; Cu(s) -1.30 0.43 -0.02; Cu(s) 1.31 0.43 0.00; Cu(s) -0.01 2.66 0.14; Cu(s) 3.89 0.37 -0.03; Cu(s) 2.54 2.75 -0.01; Cu(s) 5.18 2.71 0.13"}}, "notes": ["Cu(hfac)(cod)* is taken as it lands from the gas, with no full bond from its Cu to the slab. A form with one may be much lower, and may be the one in which it lands on another face.", "Whatever has over nine atoms other than H is in a wider cell than the rest. Each energy is taken against its own cell's clean slab.", "In rev-vdW-DF2, r²SCAN+rVV10, optB88-vdW the top lies below the reactants or the products, so the barrier is only the rise to the higher of those."], "notes_on_the_results": {"doubts": ["The minimum just before the top, with the reactants side by side, lies 0.26 eV below them apart, so the barrier from there is that much higher."]}, "run_times": ["a search for a fragment's poses with the learned potential PET-MAD (135 atoms): 1,754 s on 16 vCPUs (AMD EPYC).", "a search for a step's saddles with the learned potential PET-MAD (136 atoms): 7,113 s on 16 vCPUs (AMD EPYC).", "rev-vdW-DF2 search for a saddle and its ends in our DFT code, with the learned potential PET-MAD choosing the steps (136 atoms): 2,181 s on 16 vCPUs (Intel Xeon).", "rev-vdW-DF2 relaxation of a slab in our DFT code (100 atoms): 52 s on 16 vCPUs (AMD EPYC).", "rev-vdW-DF2 single point on a slab in our DFT code, with a search for lower electronic states, 3 runs (100 to 136 atoms): 39 to 812 s each on 16 vCPUs (AMD EPYC, Intel Xeon).", "r²SCAN+rVV10 single point on a slab in our DFT code, with a search for lower electronic states, 2 runs (100 to 136 atoms): 264 to 316 s each on 16 vCPUs (AMD EPYC).", "optB88-vdW single point on a slab in our DFT code, with a search for lower electronic states, 2 runs (100 to 136 atoms): 181 to 194 s each on 16 vCPUs (AMD EPYC, Intel Xeon).", "RPBE single point on a slab in our DFT code, with a search for lower electronic states, 2 runs (100 to 136 atoms): 118 to 204 s each on 16 vCPUs (Intel Xeon).", "searches for saddles and their ends with a learned potential, and not DFT (136 atoms): 27 s on one shared H100.", "rev-vdW-DF2 force constants of an adsorbate by finite differences in our DFT code, 6 runs (136 atoms): 1,056 to 1,903 s each on 16 vCPUs (AMD EPYC, Intel Xeon)."]}